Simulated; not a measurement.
{"formula": "Cs2PuBr6", "space_group": "Fm-3m", "property": "relaxed structure and formation energy", "method": {"name": "r²SCAN+rVV10", "program": "dft", "known_error": "On compounds of Pa to Cm in our tests, with or without rVV10, it missed over 50 measured formation enthalpies by 0.07 to 0.08 eV per atom and 147 volumes by 2.2% on average."}, "notes": ["A learned potential took the relaxation's first steps, and DFT finished it. No distortion of lower symmetry was looked for, except any that an order of spins or orbitals brings, so the crystal may be unstable against one.", "The values with spin–orbit coupling rest on a further run, with no atom moved and the spins started along c. All the others leave it out. With Pa to Cm we haven't tested the coupling's effect on the formation energy against measurement, and it can differ much between functionals and between programs.", "The hull is built from a list of measured and predicted phases of these elements, in the same method. Most of those were relaxed by a learned potential and then loosely by DFT, which in a few left the potential's cell as it was.", "In our tests the cohesive energies of Th to Cm missed by up to 1 eV per atom.", "The density takes Pu's mass number as 244.", "The formation energy is relative to bcc Cs, distorted δ-Pu (not its usual form, antiferromagnetic in r²SCAN+rVV10, unlike the real metal) and solid Br₂.", "A partly filled 5f shell has several states in r²SCAN, and a calculation can end in one that is up to 0.1 eV per atom above the lowest, with another gap and another ranking of the magnetic orders.", "The moments on plutonium are the spins alone, without the orbital moment, which opposes the spin and is usually as large or larger. The real moments on plutonium, and their order, may be quite different, or they may vanish.", "Plutonium has no stable isotope, so this crystal is radioactive.", "Its gap is called direct or indirect in the zone of the magnetic cell, which is twice as large as the crystal's primitive cell and folds its bands. r²SCAN puts the filled 5f levels of plutonium too high and the empty ones too low, so the real gap may be much wider than r²SCAN's, as it was by 1.5 to 2 eV in our tests of three dioxides.", "r²SCAN+rVV10 can choose the wrong magnetic order, or give one to a crystal that really has none."], "caution": "Some of these results are doubtful; see the notes after them.", "values": {"formation_energy_eV_per_atom": -1.885, "energy_above_hull_meV_per_atom": 14, "cohesive_energy_eV_per_atom": 3.46, "band_gap_eV": 0.78, "gap_is_direct": true, "least_direct_gap_eV": 0.78, "density_g_per_cm3": 5.01, "volume_Å3_per_atom": 36.41, "magnetic_order": "antiferromagnetic", "kind_of_order_is_decided_in_this_method": true, "net_moment_μB_per_formula_unit": 0.0, "formation_energy_with_spin_orbit_eV_per_atom": -1.916, "band_gap_with_spin_orbit_eV": 0.88, "dimensions_of_bonding": 3, "is_polar": false, "nearest_neighbours_Å": {"Pu–Br": 2.75, "Cs–Br": 3.87}, "neighbours": {"Cs": "12 Br at 3.87 Å [CsBr₁₂ cuboctahedron]", "Pu": "6 Br at 2.75 Å [PuBr₆ octahedron]", "Br": "1 Pu at 2.75 Å and 4 Cs at 3.87 Å"}, "lowest_mixture_of_other_formulas": [{"formula": "Cs3PuBr6", "space_group": "P2_1/c", "share_of_atoms": 0.444, "formation_energy_eV_per_atom": -2.055, "structure_is_by_analogy": true}, {"formula": "CsPu2Br7", "space_group": "Pnma", "share_of_atoms": 0.333, "formation_energy_eV_per_atom": -1.999, "structure_is_by_analogy": true}, {"formula": "CsBr3", "space_group": "Pnma", "share_of_atoms": 0.222, "formation_energy_eV_per_atom": -1.102, "structure_is_from": "the Materials Project"}], "energy_above_that_mixture_meV_per_atom": -60}, "measured": ["Measured: formation enthalpy -1698 kJ/mol (298.15 K, selected value of the NEA critical review)."], "structure": {"cell": {"a": 10.944}, "sites": [["Cs", "8c", 0.25, 0.25, 0.25], ["Pu", "4a", 0, 0, 0], ["Br", "24e", 0.2509, 0, 0]], "relaxed_in": "r²SCAN+rVV10", "before_relaxation": {"source": "a calculated one from the Alexandria database", "space_group": "Fm-3m", "cell": {"a": 11.372}, "sites": [["Cs", "8c", 0.25, 0.25, 0.25], ["Pu", "4a", 0, 0, 0], ["Br", "24e", 0.2431, 0, 0]]}}, "notes_on_the_results": {"notes": ["The crystal lies 14 meV per atom above another structure of this formula, one built by analogy with a form of Cs₂PuCl₆, in space group P-3m1. That structure has a formation energy of −1.899 eV per atom and 36.1 Å³ per atom, and is listed with 9 atoms in its primitive cell. On its own mesh of k-points, that structure's gap is 1.0 eV in r²SCAN+rVV10 (a full calculation may find another magnetic order, and a gap that differs by about 1 eV).", "The relaxed crystal is itself among the listed phases, one built by analogy with a form of Cs₂NpBr₆.", "In its magnetic order, a distortion strains the crystal by up to 0.5%, which is averaged out in the structure that is given."]}, "run_times": {"relaxation_and_ground_state": ["The learned potential PET-OMat, first guess at the structure, which DFT may not use (9 atoms): 8 s on 4 vCPUs (AMD EPYC).", "r²SCAN+rVV10 single point, 3 runs (9 atoms, spin-polarised): from 15 s (4×4×4 k-mesh, light settings) to 29 s (128 k-points) on 4 vCPUs (AMD EPYC), summing to 70 s.", "r²SCAN+rVV10 single point, 2 runs (18 atoms, 32 k-points, spin-polarised, light settings): 13 to 22 s each on 16 vCPUs (Intel Xeon).", "r²SCAN+rVV10 relaxation, 4 runs (spin-polarised): from 30 s (9 atoms, 5×5×5 k-mesh, 2 steps) to 85 s (18 atoms, 32 k-points, 6 steps) on 16 vCPUs (Intel Xeon), summing to 4.3 min.", "r²SCAN+rVV10 single point with band energies, 3 runs (18 atoms, spin-polarised): from 37 s (25 k-points, bands at 10 k-points) to 74 s (64 k-points, bands at 41 k-points) on 16 vCPUs (Intel Xeon), summing to 3.0 min.", "r²SCAN+rVV10+SOC single point with band energies (18 atoms, 25 k-points, bands at 10 k-points): 8.7 min on 16 vCPUs (Intel Xeon).", "Together these used 4.5 vCPU-hours."]}}